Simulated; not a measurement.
{"material": "amorphous Sb₁₀Se₉₀", "family": "infrared chalcogenide glasses", "design": {"base": "Se", "second": "Sb", "second_percent": 10, "third": null, "third_percent": 0, "fourth": null, "fourth_percent": 0}, "nominal_atomic_percent": {"Sb": 10.0, "Se": 90.0}, "method": "One cell of this glass, which learned potentials quenched from the melt and DFT then relaxed. One cell's values scatter about the glass's. The melts were cooled under a load, which was chosen to bring six trial glasses near their measured densities. So fast a quench leaves more disorder than a real glass has, and the composition may really crystallise or unmix. VASP then calculated the cells in r²SCAN+rVV10 at one k-point, without spin. A cell counts as relaxed if no force is over 0.15 eV/Å. A learned potential proposes how the ions follow a strain or a field, and directions in which it slides are pinned. That can leave one cell's modulus a fifth too high. The moduli are Voigt's averages, an upper bound. Neighbours are counted within 0.4 Å of the sum of their covalent radii but not across four-membered rings, and their means are over the atoms. The mean bond length averages each kind of bond's median. The formation energy is from the elements' crystals and molecules, whose runs had their own cutoff and k-meshes, with no correction. The electrons' responses are plain r²SCAN's. The spectrum is of independent electrons on a finer mesh, with the empty bands raised by HSE06's shift. Tauc's line is fitted where α is 100,000 to 400,000 per cm. The index is at 1550 nm, from that spectrum alone. The index leaves out the defects' absorption, below the Tauc gap or under 0.25 eV in r²SCAN. A nearly gapless cell's index can be a fifth from the others'.", "check_against_measurements": {"summary": "Against measurements on chalcogenide films and glasses, this method's mean error, and its root-mean-square error in a change, were: density 3% low and 4% (32 cases, and 1 with no value); Young's modulus 14% low and 20% (32 cases); index 7% high and 11% (18 cases); dielectric constant κ 4% high and 24% (8 cases, and 2 with no value); Tauc gap 22% low and 29% (27 cases). Over amorphous materials of all sorts, they were 1% high and 2% for 50 bond lengths, and 1% high and 13% for 53 coordination numbers. Between like materials the Tauc gap did no better than predicting no change. There were too few cases to judge dielectric constant κ. No formation energy or thermal conductivity was compared.", "properties": {"density": {"bar": "met", "least_change_taken_as_resolved": "10%"}, "Young's modulus": {"bar": "missed, with an error in a change of 20%, against a bar of 13% and 44% for predicting no change", "least_change_taken_as_resolved": "22%"}, "refractive index": {"bar": "missed, with an error in a change of 11%, against a bar of 3.5% and 22% for predicting no change", "least_change_taken_as_resolved": "13%"}, "mean bond length": {"bar": "missed, with an error in a change of 2.7% among films, against a bar of 2% and 22% for predicting no change", "least_change_taken_as_resolved": "4%"}, "mean coordination number": {"bar": "missed, with an error in a change of 13% (15% among films), against a bar of 10% and 69% for predicting no change", "least_change_taken_as_resolved": "17%"}}, "failed": {"Tauc gap, between like materials": "an error in a change of 29%, against a bar of 9% and 24% for predicting no change"}}, "atoms_in_the_cell": {"Sb": 10, "Se": 90}, "density_g_per_cm3": 4.47, "youngs_modulus_gpa": 12.33, "mean_bond_length_angstrom": 2.453, "formation_energy_ev_per_atom": 0.05, "bulk_modulus_gpa": 10.332, "shear_modulus_gpa": 4.738, "failures": [], "structure_from_the_learned_potential": {"cubic_cell_side_angstrom": 14.435, "positions_angstrom": {"Sb": [[6.589, 1.487, 13.432], [7.936, 4.808, 13.659], [9.259, 8.457, 13.732], [12.175, 12.319, 3.151], [4.114, 14.194, 8.623], [9.288, 9.355, 9.598], [9.014, 8.347, 2.795], [6.344, 8.994, 11.306], [13.238, 8.756, 3.923], [2.188, 2.516, 6.01]], "Se": [[11.401, 9.615, 12.206], [8.332, 7.139, 11.705], [10.721, 2.175, 7.111], [9.731, 6.273, 4.207], [6.424, 13.811, 7.441], [9.149, 11.002, 7.558], [7.068, 6.267, 7.174], [3.113, 8.537, 9.442], [1.106, 11.695, 11.725], [9.46, 1.94, 9.152], [14.302, 12.837, 4.58], [2.37, 6.13, 0.006], [4.937, 4.631, 9.747], [5.035, 12.206, 13.853], [7.032, 4.749, 5.323], [10.436, 13.63, 0.171], [13.938, 8.105, 9.864], [11.209, 10.262, 4.467], [1.228, 4.774, 12.868], [6.105, 10.194, 0.165], [3.423, 2.231, 2.205], [14.042, 3.156, 5.84], [11.302, 14.073, 4.933], [0.396, 6.583, 6.558], [6.737, 1.648, 6.8], [0.345, 14.141, 1.277], [8.322, 1.583, 3.996], [11.371, 2.58, 13.658], [5.318, 5.206, 13.488], [4.492, 5.237, 2.62], [1.773, 12.276, 1.196], [9.993, 2.238, 2.527], [11.562, 4.834, 10.911], [4.724, 2.378, 7.793], [2.518, 7.901, 3.819], [7.167, 4.871, 9.07], [4.035, 12.933, 1.412], [11.066, 6.676, 14.264], [7.756, 13.93, 3.046], [5.442, 13.926, 10.949], [6.847, 8.732, 8.77], [2.236, 14.261, 6.235], [14.123, 10.607, 9.248], [9.578, 14.25, 12.564], [8.422, 12.408, 4.729], [1.779, 2.246, 8.862], [9.831, 11.366, 0.479], [4.355, 7.635, 2.424], [4.758, 1.468, 3.99], [3.531, 8.987, 5.721], [7.077, 3.034, 1.016], [13.502, 12.263, 12.876], [7.735, 11.098, 1.599], [0.612, 5.017, 4.782], [4.7, 6.272, 11.493], [12.869, 9.641, 1.444], [14.184, 14.429, 13.453], [1.472, 11.227, 4.067], [7.426, 7.179, 1.105], [3.792, 13.823, 4.466], [6.498, 10.958, 4.72], [4.695, 4.904, 4.88], [12.395, 7.531, 12.386], [11.249, 11.995, 7.732], [3.645, 0.075, 12.338], [0.6, 6.901, 1.269], [1.503, 4.487, 9.531], [12.928, 3.753, 0.677], [14.405, 13.142, 8.455], [10.61, 4.48, 7.268], [12.091, 6.425, 3.92], [7.855, 2.956, 11.742], [4.539, 11.48, 8.162], [1.519, 7.947, 11.028], [7.518, 8.862, 4.901], [8.158, 10.906, 11.34], [12.374, 2.645, 11.617], [0.561, 3.065, 14.34], [1.614, 10.171, 6.255], [3.952, 10.69, 10.261], [4.173, 2.332, 12.925], [0.47, 9.146, 0.44], [12.39, 4.988, 8.766], [10.95, 13.356, 10.783], [12.801, 10.246, 7.32], [9.208, 14.099, 9.344], [1.382, 2.361, 3.365], [1.248, 13.601, 10.355], [11.951, 1.543, 3.75], [2.28, 5.887, 7.809]]}}, "structure_relaxed_by_dft": {"cubic_cell_side_angstrom": 14.569, "positions_angstrom": {"Sb": [[6.629, 1.519, 13.465], [8.026, 4.793, 13.81], [9.415, 8.551, 13.933], [12.225, 12.598, 3.38], [3.87, 0.038, 8.66], [9.305, 9.54, 9.659], [9.061, 8.669, 3.072], [6.438, 9.09, 11.435], [13.32, 8.906, 3.685], [2.417, 2.461, 5.746]], "Se": [[11.639, 9.858, 12.181], [8.389, 7.266, 11.916], [10.597, 2.61, 7.008], [10.134, 6.824, 4.597], [6.122, 13.52, 7.78], [9.296, 11.191, 7.625], [7.262, 6.311, 7.202], [3.134, 8.439, 9.525], [0.699, 11.666, 12.039], [9.481, 2.154, 9.094], [14.358, 12.931, 4.834], [2.226, 6.096, 14.519], [5.244, 4.603, 9.945], [5.005, 12.291, 13.901], [7.242, 4.721, 5.448], [10.163, 13.929, 0.051], [14.041, 8.078, 9.671], [11.37, 10.375, 4.548], [0.889, 4.918, 12.984], [6.129, 10.372, 0.176], [3.617, 2.138, 2.131], [14.416, 3.051, 5.912], [11.487, 14.346, 5.217], [0.792, 6.385, 6.881], [6.77, 1.054, 6.831], [0.275, 14.366, 1.212], [8.466, 1.658, 4.127], [11.193, 2.756, 13.928], [5.397, 5.27, 13.675], [4.781, 5.326, 2.633], [1.664, 12.478, 1.275], [10.167, 2.292, 2.696], [12.102, 4.931, 11.1], [5.054, 2.333, 7.778], [2.654, 7.986, 3.812], [7.434, 5.042, 9.175], [3.961, 13.063, 1.315], [11.343, 6.759, 14.122], [7.971, 14.141, 3.106], [5.115, 14.196, 11.001], [6.851, 8.988, 8.878], [2.352, 14.377, 6.146], [14.152, 10.531, 9.321], [9.415, 14.185, 12.479], [8.434, 12.624, 4.884], [1.549, 1.884, 8.894], [9.865, 11.614, 0.585], [4.52, 7.702, 2.473], [4.867, 1.269, 3.917], [3.576, 9.135, 5.755], [7.229, 2.945, 0.976], [13.222, 12.385, 13.12], [7.742, 11.331, 1.619], [0.699, 5.043, 4.942], [4.822, 6.252, 11.603], [13.165, 10.021, 1.301], [14.01, 14.558, 13.573], [1.31, 11.265, 4.198], [7.883, 7.228, 1.173], [3.841, 13.749, 4.386], [6.452, 11.239, 4.835], [4.932, 4.813, 4.88], [12.756, 7.909, 12.589], [11.463, 12.089, 7.711], [3.47, 0.274, 12.523], [0.669, 7.113, 1.338], [1.936, 4.036, 9.724], [13.016, 3.605, 0.858], [0.155, 13.094, 8.562], [11.241, 4.776, 7.52], [11.841, 6.807, 2.989], [7.963, 3.018, 11.855], [3.834, 11.735, 8.251], [1.417, 7.785, 10.962], [7.303, 9.066, 4.999], [8.24, 10.99, 11.562], [12.139, 2.621, 11.883], [0.377, 3.036, 14.334], [1.462, 9.945, 6.243], [3.596, 10.691, 10.281], [4.197, 2.488, 13.07], [0.719, 9.385, 0.557], [13.069, 4.587, 9.025], [11.09, 13.648, 10.784], [12.933, 10.275, 7.271], [9.471, 14.401, 9.223], [1.53, 2.277, 3.247], [1.065, 13.543, 10.65], [12.165, 1.584, 3.893], [2.671, 5.476, 7.96]]}}, "run_times": ["melt and quench on a learned NEP in LAMMPS, and an anneal on PET-MAD-S 1.6, 6 runs (100 atoms): 789 to 1,122 s each on 4 vCPUs (AMD EPYC).", "r²SCAN+rVV10 relaxation in VASP, 6 runs (100 atoms): 869 to 1,923 s each on 16 vCPUs (AMD EPYC, Intel Xeon).", "r²SCAN response to a field in VASP, 4 runs (100 atoms): 2,052 to 3,532 s each on 16 vCPUs (AMD EPYC).", "r²SCAN+rVV10 force constants in VASP, 4 runs (100 atoms): 689 to 1,038 s each on 16 vCPUs (AMD EPYC).", "r²SCAN+rVV10 elastic constants in VASP, 6 runs (100 atoms): 651 to 1,787 s each on 16 vCPUs (AMD EPYC, Intel Xeon).", "HSE06 levels in VASP, 4 runs (100 atoms): 193 to 284 s each on 16 vCPUs (AMD EPYC).", "r²SCAN optical spectrum in VASP, 4 runs (100 atoms): 451 to 544 s each on 16 vCPUs (AMD EPYC, Intel Xeon)."]}